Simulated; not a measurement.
{"material": "amorphous Ti₈₀Nb₂₀ oxide", "nominal_atomic_percent": {"Nb": 6.45, "O": 67.74, "Ti": 25.81}, "how_its_cells_were_made": "The learned potential PET-MAD-S 1.6 cooled 6 melts of about 98 atoms (starting temperature 2800 to 3300 K) at 62 to 73 K/ps, with its pressure corrected to DFT's, to 45% of their starting temperature, and then to 300 K in a few ps. VASP, in r²SCAN+rVV10 without spin, then relaxed each glass's atoms and volume at 0 K. Springs kept the hot anions from pairing. So fast a quench leaves more disorder than a real glass has, and the composition may really crystallise or unmix.", "cell": "Number 4 of 5. One cell's values scatter about the glass's.", "atoms_in_the_cell": {"Nb": 6, "O": 65, "Ti": 25}, "structure": {"method": "A learned potential's quench, last relaxed in r²SCAN+rVV10 by our DFT code.", "cubic_cell_side_angstrom": 10.35, "positions_angstrom": {"Nb": [[0.6, 10.15, 3.87], [3.86, 9.97, 4.8], [8.93, 5.86, 7.85], [8.44, 2.51, 0.62], [6.84, 5.49, 10.26], [10.0, 9.43, 0.46]], "O": [[8.68, 6.92, 2.4], [7.05, 5.08, 8.27], [0.44, 3.65, 5.34], [2.16, 1.65, 1.86], [1.66, 1.7, 7.3], [9.97, 1.33, 4.16], [5.83, 7.41, 9.97], [6.8, 5.46, 3.81], [3.89, 8.16, 3.81], [4.13, 0.27, 2.82], [4.31, 2.88, 8.06], [10.06, 7.55, 7.19], [3.99, 9.03, 8.48], [8.03, 8.09, 4.5], [2.9, 8.9, 6.05], [6.62, 1.87, 6.72], [6.98, 0.14, 2.9], [1.75, 6.23, 5.72], [0.33, 9.23, 5.42], [8.13, 9.85, 6.58], [9.35, 3.99, 7.6], [1.88, 3.82, 2.92], [7.87, 8.85, 0.76], [5.63, 9.76, 5.31], [5.66, 7.09, 5.45], [9.57, 1.14, 7.71], [5.11, 2.0, 4.25], [1.96, 9.32, 2.71], [7.63, 2.28, 9.29], [2.86, 3.61, 0.09], [4.36, 3.2, 2.27], [4.9, 1.14, 0.72], [2.29, 0.92, 4.43], [7.04, 7.61, 7.5], [7.04, 2.52, 1.8], [9.08, 0.79, 0.73], [3.22, 6.12, 0.27], [4.57, 6.21, 8.08], [0.16, 5.73, 8.92], [0.89, 4.97, 0.81], [9.86, 2.96, 2.08], [5.49, 4.39, 6.02], [0.19, 2.72, 9.91], [1.28, 9.49, 7.85], [5.85, 5.69, 1.54], [1.36, 6.65, 3.04], [6.11, 7.98, 2.63], [6.65, 10.09, 8.78], [1.86, 4.05, 7.94], [3.13, 0.93, 9.5], [3.83, 0.92, 6.47], [8.39, 5.86, 6.0], [2.98, 3.62, 5.09], [2.26, 6.98, 8.45], [8.26, 6.75, 9.55], [9.9, 5.09, 3.62], [8.3, 4.56, 0.52], [0.37, 7.65, 0.77], [5.4, 4.06, 10.19], [3.5, 8.63, 0.82], [9.7, 9.43, 2.57], [3.8, 5.91, 2.86], [9.21, 9.19, 9.04], [1.28, 10.15, 0.33], [7.93, 3.18, 4.59]], "Ti": [[1.46, 4.9, 4.5], [8.36, 6.16, 4.16], [7.72, 8.84, 2.6], [1.16, 3.11, 1.19], [9.59, 3.12, 4.01], [10.33, 6.26, 1.86], [5.89, 5.94, 6.98], [4.22, 4.8, 1.31], [5.38, 6.68, 3.56], [2.92, 0.05, 7.82], [3.13, 0.12, 1.04], [5.72, 1.35, 2.45], [1.6, 7.65, 6.86], [4.26, 2.52, 9.81], [9.85, 9.53, 7.27], [2.82, 7.68, 2.4], [3.11, 2.46, 3.48], [6.91, 8.58, 5.88], [4.0, 7.52, 9.4], [7.62, 1.02, 7.91], [1.8, 5.31, 9.39], [0.21, 2.73, 8.07], [6.28, 2.95, 5.34], [7.25, 8.48, 9.38], [2.95, 2.9, 6.86]]}}, "density": {"method": "The volume that VASP's r²SCAN+rVV10 gave after the learned potential's quench.", "known_error": "It was 4% from the measured density (root mean square) in 45 oxide glasses and dense films.", "g_per_cm3": 4.18}, "thermal_conductivity": {"method": "Calculated by the harmonic theory of Allen and Feldman, in r²SCAN+rVV10 without spin, by our plane-wave PAW DFT code. That relaxed the cell's atoms again at its volume, to 0.003 eV/Å, and found its force constants by perturbation theory, at 500 eV and Γ. They were interpolated to 4×4×4 wavevectors, with the long-ranged forces of the Born charges. A mode's diffusivity sums its couplings to the others by the heat flux, and we gave that sum's delta function a Gaussian's standard deviation of 1.3 meV, which is four spacings of the lower half of the modes. The modes have Bose–Einstein statistics, and the structure is frozen at every temperature. Anharmonicity, the long free paths of sound waves, any electrons' heat and a film's interfaces are left out.", "known_error": "It usually reads low, and it failed its check on films. For about 55 bulk oxide glasses at room temperature, it gave a median 0.8 of the measured value, and 0.65 to 1.1 for eight in ten. About a quarter of those were measured as diffusivities, which we multiplied by our own heat capacities. For 19 oxide and nitride films the median was 0.8 too, but that range was 0.5 to 1.6, and it predicted the changes between one laboratory's films no better than assuming none. In–Zn and In–Ga–Zn oxides read 0.45 to 0.75, and no oxide of Hf or Zr could be checked. Other temperatures are nearly unchecked, and the cold values can be much lower still, as Si₃N₄'s was at 100 K.", "cautions": ["Some of these results are doubtful; see the notes after them."], "at_300_k_w_per_m_k": 1.17, "along_x_y_and_z_at_300_k_w_per_m_k": [1.08, 1.26, 1.16], "by_temperature_w_per_m_k": {"100 K": 0.525, "150 K": 0.77, "200 K": 0.948, "250 K": 1.08, "300 K": 1.17, "400 K": 1.28, "500 K": 1.35, "600 K": 1.39}, "notes_on_the_results": {"cautions": ["In this cell, some interpolated modes away from Γ are imaginary, and are left out."]}}, "dielectric_response": {"method": "Perturbation theory in r²SCAN+rVV10 by our DFT code, on a shifted 2×2×2 mesh, with the ions' part from the harmonic modes at Γ. One soft mode can dominate that part in a cell.", "known_error": "These weren't themselves checked against measurements. In 356 oxide cells both constants were a median 2% above those of a method in VASP, whose static constant erred by about 25% against measured oxides. That one was 1.6 to 1.8 times too high for five of nine films with much La or Zr, and only 0.4 to 0.6 of the four highest measured constants, those of Nb₂O₅, SrTa₂O₆, LaLuO₃ and a bismuth borate.", "electronic_dielectric_constant": 5.67, "static_dielectric_constant": 31.5, "mean_born_charges_e": {"Nb": 6.71, "O": -2.72, "Ti": 5.46}}, "notes_on_the_results": {"remarks": ["One melt gave no relaxation. The relaxation stalled."]}, "run_times": ["r²SCAN+rVV10 relaxation, perturbation theory with a field and Allen–Feldman sums in our DFT code (96 atoms): 442 s on 16 vCPUs (AMD EPYC)."]}